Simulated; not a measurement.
{"material": "amorphous Al₆₁Sr₂₅Ti₁₄ oxide", "nominal_atomic_percent": {"Al": 24.95, "O": 59.1, "Sr": 10.22, "Ti": 5.73}, "how_its_cells_were_made": "The learned potential PET-MAD-S 1.6 cooled 6 melts of about 100 atoms (starting temperature 2900 to 3800 K) at 64 to 84 K/ps, with its pressure corrected to DFT's, to 45% of their starting temperature, and then to 300 K in a few ps. VASP, in r²SCAN+rVV10 without spin, then relaxed each glass's atoms and volume at 0 K. Springs kept the hot anions from pairing. So fast a quench leaves more disorder than a real glass has, and the composition may really crystallise or unmix.", "cell": "Number 3 of 6. One cell's values scatter about the glass's.", "atoms_in_the_cell": {"Al": 26, "O": 60, "Sr": 11, "Ti": 5}, "structure": {"method": "A learned potential's quench, last relaxed in r²SCAN+rVV10 by our DFT code.", "cubic_cell_side_angstrom": 11.093, "positions_angstrom": {"Al": [[5.27, 9.62, 10.17], [5.96, 5.09, 7.9], [10.62, 2.68, 6.94], [3.63, 1.17, 9.01], [6.37, 1.2, 4.21], [2.51, 9.79, 1.27], [7.73, 3.1, 6.17], [8.7, 7.26, 4.98], [2.2, 9.3, 9.65], [0.81, 4.09, 1.38], [3.57, 10.85, 3.88], [0.28, 0.27, 8.91], [0.55, 1.13, 0.67], [6.02, 7.48, 8.97], [8.81, 5.43, 7.85], [2.96, 5.49, 2.65], [3.09, 6.48, 8.26], [5.62, 3.92, 2.5], [7.94, 5.29, 3.73], [6.81, 0.72, 9.95], [10.76, 9.28, 10.62], [8.96, 10.44, 4.74], [0.71, 0.01, 3.35], [8.68, 0.39, 7.3], [1.88, 2.97, 4.25], [4.68, 2.67, 6.23]], "O": [[7.13, 8.87, 2.08], [8.2, 6.63, 0.53], [5.93, 7.86, 10.71], [2.81, 5.39, 9.62], [10.68, 0.2, 10.58], [9.27, 6.71, 6.59], [2.44, 5.56, 6.84], [0.61, 2.75, 5.54], [5.03, 0.41, 9.81], [7.19, 4.67, 2.31], [10.65, 0.0, 4.68], [2.72, 7.23, 2.65], [3.25, 2.55, 10.06], [9.25, 8.77, 4.36], [0.46, 1.94, 8.22], [10.75, 0.75, 2.15], [5.01, 4.42, 6.5], [5.69, 2.26, 3.0], [0.7, 3.34, 2.95], [10.3, 10.9, 7.55], [2.18, 4.94, 4.17], [2.28, 0.03, 8.91], [10.24, 7.66, 9.78], [7.7, 0.97, 8.55], [3.62, 9.47, 10.8], [7.5, 4.2, 7.47], [5.64, 9.12, 8.51], [1.25, 8.94, 0.29], [9.51, 6.13, 3.8], [10.26, 4.34, 7.34], [7.94, 10.36, 6.18], [7.08, 1.76, 0.2], [0.4, 2.82, 0.25], [2.18, 1.0, 3.9], [5.01, 3.83, 0.86], [9.08, 1.96, 6.41], [3.0, 9.75, 5.17], [6.32, 2.15, 5.75], [10.96, 5.54, 0.92], [0.91, 7.66, 5.02], [6.97, 10.17, 10.74], [7.27, 6.36, 8.49], [1.45, 9.55, 2.94], [2.44, 8.05, 8.43], [9.44, 9.11, 0.71], [7.98, 0.55, 3.78], [3.44, 3.08, 5.08], [3.94, 1.61, 7.37], [2.12, 0.44, 0.98], [3.87, 7.11, 5.06], [3.95, 10.06, 2.37], [5.39, 4.29, 9.39], [5.12, 0.07, 4.6], [4.84, 6.55, 8.04], [8.26, 3.91, 4.74], [7.09, 6.68, 4.53], [9.36, 5.01, 9.58], [0.51, 9.58, 9.1], [2.5, 4.6, 1.22], [4.58, 5.14, 3.26]], "Sr": [[0.12, 5.37, 5.38], [5.37, 7.49, 2.87], [1.82, 0.59, 6.39], [7.31, 4.11, 10.91], [10.79, 7.79, 2.49], [5.5, 9.36, 6.21], [9.81, 2.31, 3.83], [10.89, 8.47, 7.22], [0.76, 4.07, 9.33], [8.47, 0.19, 1.37], [4.46, 1.31, 1.05]], "Ti": [[3.92, 4.18, 10.48], [2.4, 8.18, 4.29], [7.62, 8.45, 0.51], [9.76, 6.28, 10.78], [3.6, 5.29, 5.46]]}}, "density": {"method": "The volume that VASP's r²SCAN+rVV10 gave after the learned potential's quench.", "known_error": "It was 4% from the measured density (root mean square) in 45 oxide glasses and dense films.", "g_per_cm3": 3.48}, "thermal_conductivity": {"method": "Calculated by the harmonic theory of Allen and Feldman, in r²SCAN+rVV10 without spin, by our plane-wave PAW DFT code. That relaxed the cell's atoms again at its volume, to 0.003 eV/Å, and found its force constants by perturbation theory, at 500 eV and Γ. They were interpolated to 4×4×4 wavevectors, with the long-ranged forces of the Born charges. A mode's diffusivity sums its couplings to the others by the heat flux, and we gave that sum's delta function a Gaussian's standard deviation of 1.2 meV, which is four spacings of the lower half of the modes. The modes have Bose–Einstein statistics, and the structure is frozen at every temperature. Anharmonicity, the long free paths of sound waves, any electrons' heat and a film's interfaces are left out.", "known_error": "It usually reads low, and it failed its check on films. For about 55 bulk oxide glasses at room temperature, it gave a median 0.8 of the measured value, and 0.65 to 1.1 for eight in ten. About a quarter of those were measured as diffusivities, which we multiplied by our own heat capacities. For 19 oxide and nitride films the median was 0.8 too, but that range was 0.5 to 1.6, and it predicted the changes between one laboratory's films no better than assuming none. In–Zn and In–Ga–Zn oxides read 0.45 to 0.75, and no oxide of Hf or Zr could be checked. Other temperatures are nearly unchecked, and the cold values can be much lower still, as Si₃N₄'s was at 100 K.", "at_300_k_w_per_m_k": 0.901, "along_x_y_and_z_at_300_k_w_per_m_k": [0.908, 0.957, 0.839], "by_temperature_w_per_m_k": {"100 K": 0.414, "150 K": 0.598, "200 K": 0.732, "250 K": 0.83, "300 K": 0.901, "400 K": 0.994, "500 K": 1.05, "600 K": 1.08}}, "dielectric_response": {"method": "Perturbation theory in r²SCAN+rVV10 by our DFT code, on a shifted 2×2×2 mesh, with the ions' part from the harmonic modes at Γ. One soft mode can dominate that part in a cell.", "known_error": "These weren't themselves checked against measurements. In 356 oxide cells both constants were a median 2% above those of a method in VASP, whose static constant erred by about 25% against measured oxides. That one was 1.6 to 1.8 times too high for five of nine films with much La or Zr, and only 0.4 to 0.6 of the four highest measured constants, those of Nb₂O₅, SrTa₂O₆, LaLuO₃ and a bismuth borate.", "electronic_dielectric_constant": 2.98, "static_dielectric_constant": 10.2, "mean_born_charges_e": {"Al": 2.66, "O": -1.92, "Sr": 2.45, "Ti": 3.75}}, "run_times": ["r²SCAN+rVV10 relaxation, perturbation theory with a field and Allen–Feldman sums in our DFT code (102 atoms): 427 s on 16 vCPUs (AMD EPYC)."]}